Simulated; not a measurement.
{"series": "Ions by the loss of H from MH(CO)4, in the gas", "what_changes": "the central atom, M", "about": "These values are gathered from the members' own records, and the series may have further members that aren't given here. A pair of members is compared in the methods that have both. The methods disagree on it if two put it in opposite orders, each by more than any stated margin, and it's otherwise too close to tell if one is within that margin. Signs are counted likewise. A percentage is null where the mean size is within the margin. Agreement between methods doesn't show that they're right.", "quantities": [{"quantity": "the threshold at 0 K of dissociative attachment, with the electron on what is lost, in eV", "methods_and_checks": ["A threshold is the least energy that an electron has to bring for the parts at rest, with no barrier or resonance calculated, and a negative one means that the step gives out energy. Single points in PySCF, in a triple-zeta basis with diffuse functions (quadruple zeta for CCSD(T)), on ωB97X-D3(BJ) structures, with a shared spin–orbit shift and, unless the value is vertical, zero-point energy. A member may never have been made. Each ion has the lowest form that any start reached. Other isomers weren't searched for, and may lie lower. Thresholds of attachment aren't checked against measurements."], "members": [{"member": "e⁻ + MoH(CO)4 → Mo(CO)4 + H⁻", "ωB97M-V": 1.03, "PBE0-D3(BJ)": 1.06, "r²SCAN-D4": 0.98, "B2GP-PLYP-D3(BJ)": 1.0, "CCSD(T)": 0.96}, {"member": "e⁻ + MnH(CO)4 → Mn(CO)4 + H⁻", "note": "The quartet of Mn(CO)4 lies too close to its doublet to be sure of its spin. In the reference determinant of B2GP-PLYP-D3(BJ), Mn(CO)4 is a mixture of spins (⟨S²⟩ is 1.08, against 0.75 for a pure doublet), which makes B2GP-PLYP-D3(BJ) less sure.", "ωB97M-V": 2.13, "PBE0-D3(BJ)": 1.98, "r²SCAN-D4": 2.02, "B2GP-PLYP-D3(BJ)": 2.51, "CCSD(T)": 2.27}, {"member": "e⁻ + FeH(CO)4 → Fe(CO)4 + H⁻", "note": "The methods disagree on the spin of Fe(CO)4: the singlet is lower in B2GP-PLYP-D3(BJ), by up to 1.11 eV. The relaxed Fe(CO)4 is taken as the triplet in every method. The double hybrid lies 0.67 eV outside the other functionals' range for this value. Either side may be wrong, as where one determinant describes a species badly. Its own record has more doubts.", "ωB97M-V": 1.82, "PBE0-D3(BJ)": 1.88, "r²SCAN-D4": 1.91, "B2GP-PLYP-D3(BJ)": 2.58}, {"member": "e⁻ + RuH(CO)4 → Ru(CO)4 + H⁻", "ωB97M-V": 1.66, "PBE0-D3(BJ)": 1.71, "r²SCAN-D4": 1.68, "B2GP-PLYP-D3(BJ)": 1.61}, {"member": "e⁻ + CoH(CO)4 → Co(CO)4 + H⁻", "note": "The double hybrid lies 1.46 eV outside the other functionals' range for this value. Either side may be wrong, as where one determinant describes a species badly. In the reference determinant of B2GP-PLYP-D3(BJ), Co(CO)4 is a mixture of spins (⟨S²⟩ is 1.35, against 0.75 for a pure doublet), which makes B2GP-PLYP-D3(BJ) less sure.", "ωB97M-V": 1.74, "PBE0-D3(BJ)": 1.85, "r²SCAN-D4": 2.0, "B2GP-PLYP-D3(BJ)": 3.46}, {"member": "e⁻ + RhH(CO)4 → Rh(CO)4 + H⁻", "ωB97M-V": 2.14, "PBE0-D3(BJ)": 2.14, "r²SCAN-D4": 2.1, "B2GP-PLYP-D3(BJ)": 2.35}, {"member": "e⁻ + IrH(CO)4 → Ir(CO)4 + H⁻", "ωB97M-V": 2.45, "PBE0-D3(BJ)": 2.42, "r²SCAN-D4": 2.35, "B2GP-PLYP-D3(BJ)": 2.62}], "agreement": {"margin": 0.05, "all methods": {"on_each_member's_sign": {"agree": 7, "disagree": 0}, "on_each_pair's_order": {"agree": 13, "disagree": 7, "too_close_to_tell": 1}}, "PBE0-D3(BJ) against ωB97M-V": {"on_each_member's_sign": {"agree": 7, "disagree": 0}, "on_each_pair's_order": {"agree": 19, "disagree": 0, "too_close_to_tell": 2}, "mean_difference": 0.01, "mean_absolute_difference_as_percent_of_the_mean_size": 3.3, "mean_absolute_difference_in_changes_between_members_as_percent_of_their_mean_size": 18.0}, "r²SCAN-D4 against ωB97M-V": {"on_each_member's_sign": {"agree": 7, "disagree": 0}, "on_each_pair's_order": {"agree": 18, "disagree": 1, "too_close_to_tell": 2}, "mean_difference": 0.01, "mean_absolute_difference_as_percent_of_the_mean_size": 5.2, "mean_absolute_difference_in_changes_between_members_as_percent_of_their_mean_size": 27.8}, "B2GP-PLYP-D3(BJ) against ωB97M-V": {"on_each_member's_sign": {"agree": 7, "disagree": 0}, "on_each_pair's_order": {"agree": 13, "disagree": 6, "too_close_to_tell": 2}, "mean_difference": 0.451, "mean_absolute_difference_as_percent_of_the_mean_size": 25.6, "mean_absolute_difference_in_changes_between_members_as_percent_of_their_mean_size": 126.6}, "CCSD(T) against ωB97M-V": {"on_each_member's_sign": {"agree": 2, "disagree": 0}, "on_each_pair's_order": {"agree": 1, "disagree": 0}, "mean_difference": 0.035, "mean_absolute_difference_as_percent_of_the_mean_size": 6.6, "mean_absolute_difference_in_changes_between_members_as_percent_of_their_mean_size": 19.1}}}, {"quantity": "the threshold at 0 K of dissociative ionisation, in eV", "methods_and_checks": ["A threshold is the least energy that an electron has to bring for the parts at rest, with no barrier or resonance calculated, and a negative one means that the step gives out energy. Single points in PySCF, in a triple-zeta basis with diffuse functions (quadruple zeta for CCSD(T)), on ωB97X-D3(BJ) structures, with a shared spin–orbit shift and, unless the value is vertical, zero-point energy. A member may never have been made. Each ion has the lowest form that any start reached. Other isomers weren't searched for, and may lie lower. The check that follows covers only the members that are marked as within it. On 16 measured thresholds of dissociative ionisation (of halomethanes, three hydrides and three carbonyls), ωB97M-V is off by a mean of 0.25 eV (2.1%), which passes the limit of 3% that was set beforehand, as do its trends."], "members": [{"member": "e⁻ + MnH(CO)4 → Mn(CO)4⁺ + H + 2 e⁻", "note": "The methods disagree on the spin of Mn(CO)4⁺: the triplet is lower in r²SCAN-D4 and B2GP-PLYP-D3(BJ), by up to 0.14 eV. The relaxed Mn(CO)4⁺ is taken as the quintet in every method. The methods disagree on the spin of Mn(CO)4⁺: the singlet is lower in r²SCAN-D4, by up to 0.07 eV. The relaxed Mn(CO)4⁺ is taken as the quintet in every method. Its own record has more doubts.", "ωB97M-V": 9.35, "PBE0-D3(BJ)": 9.64, "r²SCAN-D4": 10.62, "B2GP-PLYP-D3(BJ)": 10.76, "CCSD(T)": 10.11}, {"member": "e⁻ + FeH(CO)4 → Fe(CO)4⁺ + H + 2 e⁻", "note": "The methods disagree on the spin of Fe(CO)4⁺: the quartet is lower in ωB97M-V, by up to 0.05 eV. The relaxed Fe(CO)4⁺ is taken as the doublet in every method.", "ωB97M-V": 9.53, "PBE0-D3(BJ)": 9.75, "r²SCAN-D4": 10.33, "B2GP-PLYP-D3(BJ)": 10.64}, {"member": "e⁻ + RuH(CO)4 → Ru(CO)4⁺ + H + 2 e⁻", "ωB97M-V": 9.57, "PBE0-D3(BJ)": 9.76, "r²SCAN-D4": 10.07, "B2GP-PLYP-D3(BJ)": 9.91}, {"member": "e⁻ + CoH(CO)4 → Co(CO)4⁺ + H + 2 e⁻", "note": "The methods disagree on the spin of Co(CO)4⁺: the singlet is lower in B2GP-PLYP-D3(BJ), by up to 0.09 eV. The relaxed Co(CO)4⁺ is taken as the triplet in every method. ωB97M-V lies 0.34 eV outside the other functionals' range for this value, so the main value is unsure. In smaller compounds of transition metals where it did so, CCSD(T) usually lay towards the others. Its own record has more doubts.", "ωB97M-V": 9.51, "PBE0-D3(BJ)": 9.85, "r²SCAN-D4": 10.79, "B2GP-PLYP-D3(BJ)": 11.6}, {"member": "e⁻ + RhH(CO)4 → Rh(CO)4⁺ + H + 2 e⁻", "ωB97M-V": 9.32, "PBE0-D3(BJ)": 9.43, "r²SCAN-D4": 9.77, "B2GP-PLYP-D3(BJ)": 9.62}, {"member": "e⁻ + IrH(CO)4 → Ir(CO)4⁺ + H + 2 e⁻", "ωB97M-V": 9.89, "PBE0-D3(BJ)": 9.99, "r²SCAN-D4": 10.23, "B2GP-PLYP-D3(BJ)": 9.95}], "agreement": {"margin": 0.05, "all methods": {"on_each_member's_sign": {"agree": 6, "disagree": 0}, "on_each_pair's_order": {"agree": 5, "disagree": 6, "too_close_to_tell": 4}}, "PBE0-D3(BJ) against ωB97M-V": {"on_each_member's_sign": {"agree": 6, "disagree": 0}, "on_each_pair's_order": {"agree": 11, "disagree": 1, "too_close_to_tell": 3}, "mean_difference": 0.208, "mean_absolute_difference_as_percent_of_the_mean_size": 2.2, "mean_absolute_difference_in_changes_between_members_as_percent_of_their_mean_size": 50.1}, "r²SCAN-D4 against ωB97M-V": {"on_each_member's_sign": {"agree": 6, "disagree": 0}, "on_each_pair's_order": {"agree": 6, "disagree": 6, "too_close_to_tell": 3}, "mean_difference": 0.773, "mean_absolute_difference_as_percent_of_the_mean_size": 8.1, "mean_absolute_difference_in_changes_between_members_as_percent_of_their_mean_size": 211.3}, "B2GP-PLYP-D3(BJ) against ωB97M-V": {"on_each_member's_sign": {"agree": 6, "disagree": 0}, "on_each_pair's_order": {"agree": 5, "disagree": 6, "too_close_to_tell": 4}, "mean_difference": 0.885, "mean_absolute_difference_as_percent_of_the_mean_size": 9.3, "mean_absolute_difference_in_changes_between_members_as_percent_of_their_mean_size": 403.7}}}, {"quantity": "the threshold at 0 K of dissociative attachment, with the electron on what remains, in eV", "methods_and_checks": ["A threshold is the least energy that an electron has to bring for the parts at rest, with no barrier or resonance calculated, and a negative one means that the step gives out energy. Single points in PySCF, in a triple-zeta basis with diffuse functions (quadruple zeta for CCSD(T)), on ωB97X-D3(BJ) structures, with a shared spin–orbit shift and, unless the value is vertical, zero-point energy. A member may never have been made. Each ion has the lowest form that any start reached. Other isomers weren't searched for, and may lie lower. Thresholds of attachment aren't checked against measurements."], "members": [{"member": "e⁻ + MnH(CO)4 → Mn(CO)4⁻ + H", "note": "ωB97M-V is 0.39 eV from CCSD(T) for this value, so the main value is unsure. The double hybrid lies 0.72 eV outside the other functionals' range for this value. Either side may be wrong, as where one determinant describes a species badly.", "ωB97M-V": 0.93, "PBE0-D3(BJ)": 0.41, "r²SCAN-D4": 0.19, "B2GP-PLYP-D3(BJ)": -0.53, "CCSD(T)": 0.55}, {"member": "e⁻ + FeH(CO)4 → Fe(CO)4⁻ + H", "note": "In the reference determinant of B2GP-PLYP-D3(BJ), Fe(CO)4⁻ is a mixture of spins (⟨S²⟩ is 1.73, against 0.75 for a pure doublet), which makes B2GP-PLYP-D3(BJ) less sure.", "ωB97M-V": 0.65, "PBE0-D3(BJ)": 0.28, "r²SCAN-D4": 0.01, "B2GP-PLYP-D3(BJ)": 1.01}, {"member": "e⁻ + RuH(CO)4 → Ru(CO)4⁻ + H", "note": "ωB97M-V lies 0.37 eV outside the other functionals' range for this value, so the main value is unsure. In smaller compounds of transition metals where it did so, CCSD(T) usually lay towards the others.", "ωB97M-V": 0.73, "PBE0-D3(BJ)": 0.36, "r²SCAN-D4": 0.24, "B2GP-PLYP-D3(BJ)": 0.16}, {"member": "e⁻ + CoH(CO)4 → Co(CO)4⁻ + H", "note": "ωB97M-V lies 0.33 eV outside the other functionals' range for this value, so the main value is unsure. In smaller compounds of transition metals where it did so, CCSD(T) usually lay towards the others. The double hybrid lies 1.99 eV outside the other functionals' range for this value. Either side may be wrong, as where one determinant describes a species badly.", "ωB97M-V": 0.23, "PBE0-D3(BJ)": -0.1, "r²SCAN-D4": -0.37, "B2GP-PLYP-D3(BJ)": -2.35}, {"member": "e⁻ + RhH(CO)4 → Rh(CO)4⁻ + H", "note": "ωB97M-V lies 0.32 eV outside the other functionals' range for this value, so the main value is unsure. In smaller compounds of transition metals where it did so, CCSD(T) usually lay towards the others.", "ωB97M-V": 0.34, "PBE0-D3(BJ)": 0.02, "r²SCAN-D4": -0.13, "B2GP-PLYP-D3(BJ)": -0.33}, {"member": "e⁻ + IrH(CO)4 → Ir(CO)4⁻ + H", "note": "ωB97M-V lies 0.31 eV outside the other functionals' range for this value, so the main value is unsure. In smaller compounds of transition metals where it did so, CCSD(T) usually lay towards the others.", "ωB97M-V": 0.41, "PBE0-D3(BJ)": 0.1, "r²SCAN-D4": -0.02, "B2GP-PLYP-D3(BJ)": -0.05}], "agreement": {"margin": 0.05, "all methods": {"on_each_member's_sign": {"agree": 1, "disagree": 3, "too_close_to_tell": 2}, "on_each_pair's_order": {"agree": 9, "disagree": 5, "too_close_to_tell": 1}}, "PBE0-D3(BJ) against ωB97M-V": {"on_each_member's_sign": {"agree": 4, "disagree": 1, "too_close_to_tell": 1}, "on_each_pair's_order": {"agree": 14, "disagree": 0, "too_close_to_tell": 1}, "mean_difference": -0.37, "mean_absolute_difference_as_percent_of_the_mean_size": 67.5, "mean_absolute_difference_in_changes_between_members_as_percent_of_their_mean_size": 25.3}, "r²SCAN-D4 against ωB97M-V": {"on_each_member's_sign": {"agree": 2, "disagree": 2, "too_close_to_tell": 2}, "on_each_pair's_order": {"agree": 13, "disagree": 0, "too_close_to_tell": 2}, "mean_difference": -0.562, "mean_absolute_difference_as_percent_of_the_mean_size": 102.4, "mean_absolute_difference_in_changes_between_members_as_percent_of_their_mean_size": 44.2}, "B2GP-PLYP-D3(BJ) against ωB97M-V": {"on_each_member's_sign": {"agree": 2, "disagree": 3, "too_close_to_tell": 1}, "on_each_pair's_order": {"agree": 10, "disagree": 5}, "mean_difference": -0.897, "mean_absolute_difference_as_percent_of_the_mean_size": 185.4, "mean_absolute_difference_in_changes_between_members_as_percent_of_their_mean_size": 362.5}}}]}